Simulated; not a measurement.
{"formula": "TlNpSnCl6", "space_group": "P-31c", "property": "refractive index and optical absorption", "method": {"name": "r²SCAN+rVV10 by independent particles, moved to HSE06's gap, without excitons, local fields, phonons or spin–orbit coupling", "program": "dft", "known_error": "We have no test on magnets, and in our tests on 54 other crystals with direct gaps over 1.2 eV, it missed the refractive index measured below the gap by 3% on average."}, "notes": ["Spin–orbit coupling, which is left out, splits a partly filled f shell, and may change the gap and this spectrum markedly.", "The onsets share the error of HSE06's gap. We have no test on such magnets, and in our tests on four magnetic dioxides of actinides HSE06 missed the measured gap by 0.3 eV on average.", "The remaining notes are on the crystal's structure and ground state.", "A partly filled 5f shell has several states in r²SCAN, and a calculation can end in one that is up to 0.1 eV per atom above the lowest, with another gap and another ranking of the magnetic orders.", "The ground state's moments on neptunium are the spins alone, without the orbital moments that spin–orbit coupling brings. The real moments on neptunium, and their order, may be quite different, or they may vanish.", "r²SCAN puts the filled 5f levels of neptunium too high and the empty ones too low, so the real gap may be much wider than r²SCAN's, as it was by 1.5 to 2 eV in our tests of three dioxides.", "With spin–orbit coupling a gap in r²SCAN+rVV10 is usually too narrow, so it needn't be nearer the real one than the gap without.", "r²SCAN+rVV10 can choose the wrong magnetic order, or give one to a crystal that really has none."], "caution": "Some of these results are doubtful; see the notes after them.", "structure": {"cell": {"a": 7.363, "c": 12.649}, "sites": [["Tl", "2b", 0, 0, 0], ["Np", "2c", "1/3", "2/3", 0.25], ["Sn", "2d", "2/3", "1/3", 0.25], ["Cl", "12i", 0.0086, 0.3719, 0.1297]], "relaxed_in": "r²SCAN+rVV10", "starting_structure": "a calculated one from the Alexandria database"}, "values": {"refractive_index_at_long_wavelengths": 1.83, "electronic_permittivity": 3.35, "refractive_index_at_589_nm": 1.87, "refractive_index_at_589_nm_by_polarisation": {"across c": 1.89, "along c": 1.83}, "birefringence_at_long_wavelengths": 0.071, "birefringence_at_589_nm": 0.08, "abbe_number": 29, "onset_of_direct_absorption_at_1_per_μm_eV": 4.54, "onset_above_band_gap_eV": 0.85, "onset_of_direct_absorption_at_10_per_μm_eV": 4.92, "direct_absorption_at_589_nm_per_μm": 0, "efficiency_of_an_ideal_solar_cell_0.5_μm_thick_by_direct_absorption_percent": 0.1}, "ground_state": {"method": "r²SCAN+rVV10", "program": "dft", "energy_above_hull_meV_per_atom": 92, "magnetic_order": "antiferromagnetic", "kind_of_order_is_decided_in_this_method": false}, "notes_on_the_results": {"notes": ["Every transition is moved up by 1.85 eV, which makes the least direct gap 3.72 eV, as in HSE06. The band gap in HSE06 is 3.69 eV, and without phonons nothing is absorbed between the two.", "The transition across r²SCAN+rVV10's least direct gap is forbidden or nearly so: its Kane energy 2|p|²/m is under 0.01 eV. The first transition at that point whose mean Kane energy is 1 eV or more lies 2.44 eV higher.", "Direct absorption that is under 1 per μm, but can still matter in a thick piece, begins at the least direct gap of 3.72 eV.", "Some polarisation reaches 1 per μm at 4.43 eV, and at 4.58 eV all of them do, a spread of 0.15 eV. In between, the strongest absorption falls back to 0.78 per μm, at 4.52 eV.", "Up to 11 eV, the mean ε₂, smoothed by 0.1 eV, has peaks of 1.1 at 5.3 eV, 4.9 at 6.3 eV, 3.3 at 7.1 eV and 6.7 at 8.3 eV.", "In a magnet one shift for all transitions is crude, and those within an ion's own shell, which colour many such crystals, are missing. Its magnetic order, with its orbitals, has less symmetry than the given structure, and so adds to any difference between polarisations. Domains, or warmth, would average that part out. With Tl and Np, spin–orbit coupling could lower the edge by anything from almost nothing to about 1.2 eV, and no value from this spectrum is corrected for that. If p, d or f levels of Tl and Np form a band edge, spin–orbit coupling mixes them, which can brighten a weak or forbidden transition, though not one that parity forbids, and can shrink the spread between polarisations. r²SCAN+rVV10 misplaces the f levels of Np, so the transitions from or to them are unreliable.", "The order of its spins splits polarisations that the given structure makes alike, so the spread of the onsets is unsure, and the birefringence may owe something to that order.", "The remaining notes are on the crystal's structure and ground state.", "The magnetic order is undecided, since the states that were compared may fill their orbitals differently.", "In its magnetic order, a distortion strains the crystal by up to 0.7% and shifts atoms by up to 0.04 Å, which is averaged out in the structure that is given.", "The ground state's band edges weren't searched for again with spin–orbit coupling, so its gap with that may be too wide."]}, "run_times": {"this_property": ["HSE06 single point with band energies, 2 runs (36 atoms, 8 k-points, bands at 4 k-points, spin-polarised): 1.9 to 2.4 h each on 32 vCPUs (Intel Xeon).", "PBEsol+U single point, 2 runs (36 atoms, 2 k-points, spin-polarised): 76 s to 2.6 min each on 4 vCPUs (Intel Xeon).", "PBEsol+U single point (36 atoms, 2 k-points, spin-polarised): 2.5 min on 16 vCPUs (Intel Xeon).", "PBEsol+U search for the lowest filling of the orbitals (36 atoms, 2 k-points, spin-polarised, light settings): 17 min on 4 vCPUs (Intel Xeon).", "r²SCAN+rVV10 single point with independent-particle optics (36 atoms, 45 k-points, 251 empty bands, k·p interpolation between the k-points, spin-polarised): 77 min on 32 vCPUs (Intel Xeon).", "r²SCAN+rVV10 single point with independent-particle optics (36 atoms, 45 k-points, 1 k-point for the optics, 118 empty bands, spin-polarised): 17 min on 16 vCPUs (Intel Xeon).", "Together these used 184 vCPU-hours."]}}